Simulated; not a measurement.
{"formula": "HfCoSi", "space_group": "Cmcm", "property": "electric field gradients and quadrupole couplings", "method": {"name": "r²SCAN", "program": "dft", "known_error": "In our tests on 74 crystals, 83 quadrupole couplings of various elements lay typically 10% from the measured ones, and within 25% four times in five, though small ones can be far off."}, "notes": ["The gradients are for atoms at rest. Vzz is the tensor's principal value of largest size. A coupling is the size of eQVzz/h, for the isotope's tabulated quadrupole moment Q (Stone, IAEA, INDC(NDS)-0833, 2021).", "Spin–orbit coupling is left out, which can move the gradients at and beside Hf. In our tests it moved some heavy elements' by next to nothing, and Bi's in Bi₂Se₃ by over half.", "The remaining notes are on the crystal's structure and ground state.", "r²SCAN puts the magnetic metals Cr, Fe and Co too low in energy beside many of their compounds, so one that has been made can seem unstable, most of all where that element is among its competing phases."], "caution": "Some of these results are doubtful; see the notes after them.", "values": {"sites": {"Hf": {"Vzz_1e21_V_per_m2": -3.98, "asymmetry": 0.29, "isotope": "177Hf", "quadrupole_coupling_size_MHz": 324, "highest_NQR_line_MHz": 68.9}, "Co": {"Vzz_1e21_V_per_m2": 3.19, "asymmetry": 0.27, "Vzz_axis": "at 49° to its shortest bond (to Si)", "isotope": "59Co", "quadrupole_coupling_size_MHz": 32.4, "highest_NQR_line_MHz": 6.89}, "Si": {"Vzz_1e21_V_per_m2": 1.67, "asymmetry": 0.57}}}, "structure": {"cell": {"a": 3.501, "b": 9.55, "c": 5.103}, "sites": [["Hf", "4c", 0, 0.299, 0.25], ["Co", "4a", 0, 0, 0], ["Si", "4c", 0, 0.5848, 0.25]], "relaxed_in": "r²SCAN", "starting_structure": "a calculated one from the Alexandria database"}, "ground_state": {"method": "r²SCAN", "program": "dft", "energy_above_hull_meV_per_atom": 46, "magnetic_order": "none"}, "notes_on_the_results": {"notes": ["By Löwdin's projections, Co's d orbitals hold 7.95 electrons, and dxy + dx²−y² − (dxz + dyz)/2 − dz² is +0.14, with z along the axis of Vzz. These counts move charge from anions to cations, so they compare only between sites with like neighbours, and to about 0.03 electron. A positive imbalance makes Vzz more positive, but uneven p orbitals, which aren't counted, often outweigh it.", "At Hf and Si, a coarser mesh of k-points may change the gradient by up to a quarter, or by 0.04 × 10²¹ V/m² where it is small.", "The remaining notes are on the crystal's structure and ground state.", "The crystal lies 46 meV per atom above another structure of this formula, one from the Materials Project in space group Pnma."]}, "run_times": {"this_property": ["r²SCAN single point with electric field gradients, 2 runs (6 atoms): 21 s (2,376 k-points) and 27 s (4,752 k-points) on 16 vCPUs (Intel Xeon).", "r²SCAN single point (6 atoms, 1,120 k-points): 37 s on 4 vCPUs (Intel Xeon).", "Together these used 15 vCPU-minutes."]}}